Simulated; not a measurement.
{"formula": "InAlSb2", "space_group": "I-42d", "property": "band gap", "method": {"name": "HSE06, without phonons or spin–orbit coupling, but for the values that name the coupling", "program": "dft", "known_error": "In our tests on 150 semiconductors to which it gave 1 to 4 eV, HSE06 missed the measured gap by 0.3 eV on average, and was up to about 1 eV too narrow in ionic ones."}, "notes": ["The change that spin–orbit coupling makes to the gap is from HSE06 made self-consistent with it.", "In our tests on 16 gaps under 4 eV, HSE06 with the coupling was 0.2 eV narrower than measured on average, and it can be 1 eV narrower in an ionic crystal."], "values": {"band_gap_eV": 1.33, "gap_type": "direct", "valence_top_at": "Γ", "conduction_bottom_at": "Γ", "least_direct_gap_eV": 1.33, "band_gap_with_spin_orbit_eV": 1.1, "least_direct_gap_with_spin_orbit_eV": 1.1}, "structure": {"cell": {"a": 6.335, "c": 12.638}, "sites": [["In", "4a", 0, 0, 0], ["Al", "4b", 0, 0, 0.5], ["Sb", "8d", 0.271, 0.25, 0.125]], "relaxed_in": "r²SCAN+rVV10", "starting_structure": "a calculated one from the Alexandria database"}, "ground_state": {"method": "r²SCAN+rVV10", "program": "dft", "energy_above_hull_meV_per_atom": 0, "band_gap_eV": 1.09, "band_gap_with_spin_orbit_eV": 0.88, "magnetic_order": "none"}, "run_times": {"this_property": ["HSE06 single point with band energies (8 atoms, 75 k-points, bands at 2 k-points): 95 s on 16 vCPUs (Intel Xeon).", "HSE06 single point (8 atoms, 16 k-points): 13 s on 16 vCPUs (AMD EPYC).", "HSE06+SOC single point (8 atoms, 16 k-points): 51 s on 16 vCPUs (AMD EPYC).", "Together these used 42 vCPU-minutes."]}}